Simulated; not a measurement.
{"formula": "BaRhAs", "space_group": "P2_13", "property": "orbital make-up of the electronic states", "method": {"name": "r²SCAN+rVV10, with Löwdin's projections of the states", "program": "our DFT code", "known_error": "In our tests on 61 crystals, our DFT code and VASP agreed within 0.05 eV on a centre and 1 point on a share nine times in ten, but another choice of orbitals often changes a share by 10 to 60% of itself, and typically moves a centre by 0.1 eV, or by 0.3 for an early metal's d and 0.7 for a metal's p."}, "notes": ["Our DFT code projects the states on free atoms' orbitals, made orthogonal by Löwdin's method, and our own script averages over energy, so counts and shares are approximate.", "A shell's centre is the mean energy of the middle 80% of its filled states, over all its element's atoms, and its marks are the means around their 10% and 90% points. Its count includes its share of the bonds, so a formally empty shell has one too.", "Energies are from the Fermi level, and states are counted down to −12 eV, or −17 for Ba 5p, As 4s and As 4p. A shell may have gaps between its marks, so its centre is a mean and needn't be a level. Weight in a distant band can pull a mark far out, and the centre too.", "Densities of states are of both spins, and are converged to about 5%, except beside narrow peaks and in dips. Those at the Fermi level are averaged over about 0.1 eV, so beside a steep edge they take in its tail.", "The rest of the states lies in shells that aren't named, such as most elements' outer s, or in no orbital, as between the atoms. Most metals' empty p shells aren't projected on, so their neighbours' counts and shares take in part of that weight.", "The empty d shell of Ba is projected on for the shares, and not for the counts.", "The d shell of Ba is wide enough to take in part of the neighbours' states, so its weight at the Fermi level can be too high.", "These states are calculated without spin–orbit coupling, which would split Ba 5p."], "values": {"filled_shells": {"Ba 5p": {"electrons_per_atom": 6.0, "centre_eV": -13.54, "lower_mark_eV": -14.0, "upper_mark_eV": -12.8}, "Rh 4d": {"electrons_per_atom": 8.6, "centre_eV": -2.25, "lower_mark_eV": -4.3, "upper_mark_eV": -0.9}, "As 4s": {"electrons_per_atom": 1.7, "centre_eV": -11.09, "lower_mark_eV": -12.1, "upper_mark_eV": -8.4}, "As 4p": {"electrons_per_atom": 4.0, "centre_eV": -3.33, "lower_mark_eV": -4.7, "upper_mark_eV": -0.7}}, "states_at_the_fermi_level_per_eV_per_atom": 0.26, "mean_states_per_eV_per_atom_in_ranges_from_the_fermi_level": {"−1.5 to 0 eV": 0.78, "−0.3 to 0 eV": 0.36, "0 to 0.3 eV": 0.2, "0 to 1.5 eV": 0.42}, "shares_at_the_fermi_level_percent": {"Rh 4d": 40, "As 4p": 29, "Ba 5d": 22, "As 4s": 1, "the rest": 7}, "states_at_the_fermi_level_per_eV_per_atom_of_its_element": {"Ba 5d": 0.17, "Rh 4d": 0.31, "As 4s": 0.011, "As 4p": 0.23}}, "structure": {"cell": {"a": 6.658}, "sites": [["Ba", "4a", 0.1151, 0.1151, 0.1151], ["Rh", "4a", 0.8437, 0.8437, 0.8437], ["As", "4a", 0.4078, 0.4078, 0.4078]], "relaxed_in": "r²SCAN+rVV10", "starting_structure": "a calculated one, made by putting other elements into a structure from the Materials Project or the Crystallography Open Database and relaxing it with the learned potential PET-OMat"}, "ground_state": {"method": "r²SCAN+rVV10", "program": "our DFT code", "energy_above_hull_meV_per_atom": 0, "magnetic_order": "none"}, "notes_on_the_results": {"notes": ["Within 1.5 eV of the Fermi level the density of states, per eV and atom and averaged over about 0.1 eV, is highest (1.87) at the lower end of that range. Within 1.5 eV of the Fermi level it is lowest (0.18) at +0.30 eV."]}, "run_times": {"this_property": ["Our DFT code, r²SCAN+rVV10 single point with density of states, 2 runs (12 atoms, 6×6×6 k-mesh, 10×10×10 k-mesh for the density of states): 34 to 43 s each on 16 vCPUs (AMD EPYC).", "Of these, the runs added for the analysis of the shells (methods run: r²SCAN+rVV10) used 11 vCPU-minutes.", "Of these, the runs added for the analysis of the Fermi level (methods run: r²SCAN+rVV10) used 9.1 vCPU-minutes.", "A calculation may also rest on runs that weren't added for it."]}}